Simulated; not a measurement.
{"material": "amorphous In₆₁Si₂₀Mg₁₉ oxide", "nominal_atomic_percent": {"In": 24.35, "Mg": 7.58, "O": 60.08, "Si": 7.98}, "how_its_cells_were_made": "The learned potential PET-MAD-S 1.6 cooled 6 melts of about 99 atoms (starting temperature 3400 to 4100 K) at 78 to 220 K/ps, with its pressure corrected to DFT's, to 45% of their starting temperature, and then to 300 K in a few ps. VASP, in r²SCAN+rVV10 without spin, then relaxed each glass's atoms and volume at 0 K. Springs kept the hot anions from pairing. So fast a quench leaves more disorder than a real glass has, and the composition may really crystallise or unmix.", "cell": "Number 2 of 6. One cell's values scatter about the glass's.", "atoms_in_the_cell": {"In": 24, "Mg": 7, "O": 59, "Si": 8}, "structure": {"method": "A learned potential's quench, last relaxed in r²SCAN+rVV10 by our DFT code.", "cubic_cell_side_angstrom": 10.712, "positions_angstrom": {"In": [[3.87, 8.33, 0.96], [9.84, 10.51, 10.04], [0.41, 4.06, 10.3], [6.31, 5.01, 7.3], [9.46, 2.92, 6.65], [7.12, 0.77, 7.35], [3.76, 6.37, 5.44], [4.35, 0.46, 2.94], [5.95, 5.95, 10.35], [2.68, 5.33, 1.79], [6.32, 3.19, 1.77], [1.24, 1.79, 4.63], [4.93, 2.44, 8.95], [4.69, 2.77, 5.2], [5.01, 8.64, 8.25], [0.92, 7.74, 7.05], [8.01, 2.7, 9.84], [6.25, 8.62, 5.12], [8.91, 9.3, 2.61], [0.4, 7.46, 0.29], [2.98, 5.57, 8.87], [0.68, 7.64, 3.39], [8.34, 8.17, 7.64], [1.8, 2.04, 8.11]], "Mg": [[6.03, 10.69, 10.64], [1.55, 10.65, 1.63], [9.12, 5.54, 8.8], [4.2, 0.29, 6.78], [8.57, 5.72, 1.42], [10.25, 10.49, 5.77], [7.3, 1.09, 4.23]], "O": [[2.6, 9.82, 3.12], [5.33, 0.33, 8.59], [3.08, 2.28, 9.91], [3.91, 5.23, 3.56], [9.88, 6.33, 7.1], [2.39, 6.34, 7.05], [8.47, 0.8, 8.98], [5.7, 2.01, 3.35], [0.01, 9.66, 0.96], [1.63, 10.5, 5.5], [7.32, 9.86, 3.85], [4.18, 9.72, 5.19], [4.9, 4.63, 5.91], [5.27, 7.29, 3.89], [6.44, 8.93, 9.75], [9.49, 3.64, 8.65], [6.81, 9.4, 7.02], [5.19, 7.28, 6.68], [9.04, 8.4, 9.67], [9.82, 4.06, 2.45], [2.68, 9.75, 10.69], [9.89, 5.73, 10.55], [2.13, 7.94, 5.0], [5.11, 9.87, 1.51], [9.82, 2.32, 0.45], [9.76, 7.33, 2.05], [3.18, 1.86, 4.21], [1.03, 0.24, 9.08], [6.62, 5.08, 2.84], [6.22, 1.92, 0.03], [1.2, 5.49, 3.35], [1.49, 4.03, 8.53], [5.82, 1.11, 5.76], [0.05, 3.56, 4.89], [1.18, 8.26, 9.14], [1.86, 5.78, 10.59], [7.37, 4.41, 0.3], [7.98, 9.87, 0.8], [8.23, 1.99, 2.6], [2.06, 7.5, 1.78], [8.17, 4.59, 6.13], [4.88, 4.65, 8.98], [3.63, 2.13, 7.16], [10.33, 9.3, 4.08], [4.75, 6.39, 1.45], [7.36, 7.16, 0.74], [6.8, 2.93, 8.0], [4.21, 3.68, 1.19], [2.99, 1.24, 1.56], [10.11, 9.1, 7.08], [0.41, 1.66, 6.62], [7.88, 7.23, 5.71], [4.28, 7.27, 9.71], [3.09, 9.62, 7.95], [9.73, 5.92, 4.41], [1.66, 3.45, 1.17], [7.34, 6.32, 8.56], [0.18, 1.47, 2.79], [8.63, 1.17, 5.8]], "Si": [[2.64, 9.52, 4.71], [10.6, 4.69, 3.76], [9.71, 2.38, 2.11], [2.06, 9.66, 9.22], [8.89, 6.01, 5.8], [5.28, 5.97, 2.97], [7.7, 8.5, 10.64], [3.03, 2.63, 0.79]]}}, "density": {"method": "The volume that VASP's r²SCAN+rVV10 gave after the learned potential's quench.", "known_error": "It was 4% from the measured density (root mean square) in 45 oxide glasses and dense films.", "g_per_cm3": 5.53}, "thermal_conductivity": {"method": "Calculated by the harmonic theory of Allen and Feldman, in r²SCAN+rVV10 without spin, by our plane-wave PAW DFT code. That relaxed the cell's atoms again at its volume, to 0.003 eV/Å, and found its force constants by perturbation theory, at 500 eV and Γ. They were interpolated to 4×4×4 wavevectors, with the long-ranged forces of the Born charges. A mode's diffusivity sums its couplings to the others by the heat flux, and we gave that sum's delta function a Gaussian's standard deviation of 1.2 meV, which is four spacings of the lower half of the modes. The modes have Bose–Einstein statistics, and the structure is frozen at every temperature. Anharmonicity, the long free paths of sound waves, any electrons' heat and a film's interfaces are left out.", "known_error": "It usually reads low, and it failed its check on films. For about 55 bulk oxide glasses at room temperature, it gave a median 0.8 of the measured value, and 0.65 to 1.1 for eight in ten. About a quarter of those were measured as diffusivities, which we multiplied by our own heat capacities. For 19 oxide and nitride films the median was 0.8 too, but that range was 0.5 to 1.6, and it predicted the changes between one laboratory's films no better than assuming none. In–Zn and In–Ga–Zn oxides read 0.45 to 0.75, and no oxide of Hf or Zr could be checked. Other temperatures are nearly unchecked, and the cold values can be much lower still, as Si₃N₄'s was at 100 K.", "at_300_k_w_per_m_k": 0.743, "along_x_y_and_z_at_300_k_w_per_m_k": [0.729, 0.739, 0.762], "by_temperature_w_per_m_k": {"100 K": 0.406, "150 K": 0.542, "200 K": 0.636, "250 K": 0.699, "300 K": 0.743, "400 K": 0.797, "500 K": 0.826, "600 K": 0.844}}, "dielectric_response": {"method": "Perturbation theory in r²SCAN+rVV10 by our DFT code, on a shifted 2×2×2 mesh, with the ions' part from the harmonic modes at Γ. One soft mode can dominate that part in a cell.", "known_error": "These weren't themselves checked against measurements. In 356 oxide cells both constants were a median 2% above those of a method in VASP, whose static constant erred by about 25% against measured oxides. That one was 1.6 to 1.8 times too high for five of nine films with much La or Zr, and only 0.4 to 0.6 of the four highest measured constants, those of Nb₂O₅, SrTa₂O₆, LaLuO₃ and a bismuth borate.", "electronic_dielectric_constant": 3.71, "static_dielectric_constant": 15.9, "mean_born_charges_e": {"In": 3.22, "Mg": 2.09, "O": -1.99, "Si": 3.15}}, "notes_on_the_results": {"remarks": ["1 of the 6 melts showed Bragg peaks at first, and ended amorphous only when cooled again, faster."]}, "run_times": ["r²SCAN+rVV10 relaxation, perturbation theory with a field and Allen–Feldman sums in our DFT code (98 atoms): 535 s on 16 vCPUs (AMD EPYC)."]}